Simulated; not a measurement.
{"fragment": "CCHCHCH(C)O", "formula": "C5H3O", "face": "Ru(10-11)", "about": "Part of a network of reactions for the thermal atomic layer deposition of Ru on itself. The slab was cut from the crystal at rev-vdW-DF2's lattice (a = 2.711, c = 4.276 Å), and is 6.5 Å thick, with its lowest 50% of atoms held. In rev-vdW-DF2 its surface energy is 10% above that of the lowest face that was tried, (0001). In rev-vdW-DF2's tests of this slab with Cl, CO and an adatom, a finer k-mesh than the energies' moved an energy of adsorption by up to 0.02 eV (1.0%), a wider cell (where the site was the same) by 0.008 eV (0.4%), and more held layers by 0.09 eV (4.8%), where the percentages are of those energies' mean size.", "method": "Plane-wave PAW DFT. rev-vdW-DF2 made the structures and vibrations, from starts that learned potentials proposed, and r²SCAN+rVV10, optB88-vdW and RPBE are single points on those structures. optB88-vdW is close kin to rev-vdW-DF2, so their agreement shows little, and RPBE has no dispersion, so it binds large fragments too weakly. A star marks what is adsorbed. Each fragment is alone in its cell on a clean face, where a film that grows is crowded and rough. Energies are electronic, with no zero-point energy unless they say so. The slab is Ru56, with its lowest 28 atoms held, in a cell of 0.93 nm² by 22.5 Å, with a dipole correction. Its k-mesh is 2×2 shifted for structures and 3×3 for energies, which are extrapolated from a Gaussian smearing of 0.2 eV. Each energy had a search for lower electronic states. rev-vdW-DF2's also tested for a magnet, and the other methods have spin only where it found one. Free molecules and solids were relaxed in rev-vdW-DF2 too, in cells and meshes of their own, and each method has one cutoff for them and the slab. Atoms count as bonded within 1.22 times the sum of their covalent radii plus 0.1 Å, and hollows of different stacking aren't told apart. Wavenumbers are with the slab held still, so by the reduced mass the stretch of a bond to one of its atoms is too low, by up to about half where that atom is much the lighter.", "search": "The learned potential PET-MAD relaxed 112 starts, which were made by docking it at random sites. It then tried 96 changes to the lowest. Another learned potential relaxed 144 more starts. DFT relaxed 5 of the proposed structures.", "known_errors": ["Against 9 binding energies of H, O and small molecules on Ru, Rh and Ir, derived from measurements, the mean absolute error was 0.33 eV (29% of the mean size) in rev-vdW-DF2, 0.49 (43%) in r²SCAN+rVV10, 0.33 (29%) in optB88-vdW and 0.29 (25%) in RPBE. In rev-vdW-DF2, all of them were too strong. RPBE's error is mostly that of NH₃ and two alkanes, which it binds too weakly or not at all. In rev-vdW-DF2, 7 differences between them of over 0.2 eV (0.61 on average) were 25% off, and 100% had the right sign. So rev-vdW-DF2 missed our pass mark (0.2 eV and 25%, with differences under 50% off and 85% right in sign). Trends between faces are barely tested. No measured case had a halogen, a precursor or a large ligand, or was on Mo or a compound.", "A random 75 early fragments were searched again, about three times as hard and from another seed. In rev-vdW-DF2 that found a state over 0.1 eV lower (3% of a mean formation energy) in 6 of them, by at most 0.8 eV. The larger ones among them had had about 50 to 65 starts on PET-MAD, where later ones have 112."], "first_starts_that_became_something_else_on_PET-MAD": {"CCHCHC(C)O* + H*": 10, "CCHCHCCHO*": 5, "cyclo[CCCH(O)CHCH]*": 4, "CCHCHCHOC*": 3, "others": 20}, "formation_energy_eV": {"reaction": "5 CH4(g) + H2O(g) → CCHCHCH(C)O* + 9.5 H2(g)", "rev-vdW-DF2": 4.59, "r²SCAN+rVV10": 5.15, "optB88-vdW": 4.71, "RPBE": 6.77, "range": "2.18 eV, 41% of their mean size (0.56 eV without RPBE)", "signs": "agree"}, "in_rev-vdW-DF2": {"bonded": "C to 4 Ru (×2); O to 2 Ru", "bonds_to_the_slab_Å": {"C1–Ru(s)": [2.1, 2.13, 2.14, 2.23], "C8–Ru(s)": [2.08, 2.12, 2.19, 2.2], "O9–Ru(s)": [2.12, 2.14]}, "own_bonds_Å": {"C1–C2": 1.46, "C2–H3": 1.1, "C2–C4": 1.36, "C4–H5": 1.09, "C4–C6": 1.5, "C6–H7": 1.1, "C6–C8": 1.54, "C6–O9": 1.5}, "bader_charge_e": -1.55, "bader_charges_e": {"C1": -0.56, "C2": -0.02, "H3": 0.05, "C4": -0.02, "H5": 0.04, "C6": 0.4, "H7": 0.04, "C8": -0.59, "O9": -0.9}, "work_function_eV": {"clean": 5.2, "with_it": 4.6}, "d_band_centre_of_the_bonded_atoms_when_clean_eV": -1.38, "largest_move_of_a_slab_atom_Å": 0.1, "wavenumbers_cm-1": "129 190 210 292 319 348 370 425 438 534 547 589 653 734 820 884 916 965 1060 1161 1183 1242 1344 1506 2945 3021 3093", "poses_and_their_eV_above_it_on_the_structures_mesh": [["C to 4 Ru; C to 1 Ru (×2); C to 3 Ru; O to 2 Ru", -0.04], ["C to 4 Ru (×2); O to 2 Ru", 0.0], ["C to 4 Ru; C to 3 Ru; O to 2 Ru", 0.0], ["C to 4 Ru (×2); C to 1 Ru (×2); O to 2 Ru", 0.09], ["C to 3 Ru; C to 1 Ru (×2); C to 4 Ru; O to 1 Ru", 0.33]], "structure_Å": "C1 0.00 0.00 0.92; C2 -0.05 0.26 2.35; H3 -0.45 -0.54 2.99; C4 0.33 1.43 2.94; H5 0.23 1.55 4.02; C6 0.93 2.54 2.15; H7 1.17 3.42 2.78; C8 0.13 2.91 0.88; O9 2.22 2.00 1.59; Ru(s) 1.29 1.42 -0.22; Ru(s) 1.27 -1.27 -0.23; Ru(s) -1.33 1.46 0.08; Ru(s) -1.38 -1.30 0.03; Ru(s) 1.26 4.20 -0.29; Ru(s) -1.36 4.17 0.07; Ru(s) 3.48 2.82 0.07"}, "run_times": ["a search for a fragment's poses with the learned potential PET-MAD (65 atoms): 344 s on 16 vCPUs (AMD EPYC).", "relaxations with a learned potential, and not DFT (65 atoms): 17 s on one shared H100.", "rev-vdW-DF2 relaxation of a slab, 6 runs (56 to 65 atoms): 27 to 130 s each on 16 vCPUs (AMD EPYC, Intel Xeon).", "rev-vdW-DF2 single point on a slab, with a search for lower electronic states, 4 runs (56 to 65 atoms): 19 to 1,000 s each on 16 vCPUs (AMD EPYC, Intel Xeon).", "r²SCAN+rVV10 single point on a slab, with a search for lower electronic states, 2 runs (56 to 65 atoms): 134 to 249 s each on 16 vCPUs (AMD EPYC, Intel Xeon).", "optB88-vdW single point on a slab, with a search for lower electronic states, 2 runs (56 to 65 atoms): 45 to 51 s each on 16 vCPUs (AMD EPYC).", "RPBE single point on a slab, with a search for lower electronic states, 2 runs (56 to 65 atoms): 32 to 65 s each on 16 vCPUs (AMD EPYC, Intel Xeon).", "rev-vdW-DF2 force constants of an adsorbate by finite differences in the DFT code, 2 runs (65 atoms): 361 to 433 s each on 16 vCPUs (AMD EPYC, Intel Xeon)."]}